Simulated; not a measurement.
{"formula": "BaHgSiSe4", "space_group": "Ama2", "property": "relaxed structure and formation energy", "method": {"name": "r²SCAN+rVV10", "program": "dft"}, "notes": ["A learned potential took the relaxation's first steps, and DFT finished it. No distortion of lower symmetry was looked for, except any that an order of spins or orbitals brings, so the crystal may be unstable against one.", "The values with spin–orbit coupling rest on a further run, with no atom moved. All the others leave it out.", "The hull is built from a list of measured and predicted phases of these elements, in the same method. Most of those were relaxed by a learned potential and then loosely by DFT, which in a few left the potential's cell as it was.", "A label such as Se1 counts that element's sites, in the structure's order.", "Our list of phases has no other structure of this formula, so none was compared.", "The gap in r²SCAN+rVV10 is typically 20 to 30% too narrow, by our tests."], "values": {"formation_energy_eV_per_atom": -1.047, "energy_above_hull_meV_per_atom": 0, "cohesive_energy_eV_per_atom": 3.7, "band_gap_eV": 1.99, "gap_is_direct": true, "least_direct_gap_eV": 1.99, "density_g_per_cm3": 5.53, "volume_Å3_per_atom": 29.23, "magnetic_order": "none", "formation_energy_with_spin_orbit_eV_per_atom": -1.048, "band_gap_with_spin_orbit_eV": 1.96, "least_direct_gap_with_spin_orbit_eV": 1.96, "dimensions_of_bonding": 3, "is_polar": true, "nearest_neighbours_Å": {"Si–Se": 2.25, "Hg–Se": 2.55, "Ba–Se": 3.32}, "neighbours": {"Ba": "8 Se at 3.32 to 3.40 Å", "Hg": "4 Se (1 at 2.55, 2 at 2.73 and 1 at 2.84 Å) [HgSe₄, with angles of 85, 97, 98 and 135°]", "Si": "4 Se (1 at 2.25, 2 at 2.29 and 1 at 2.31 Å) [SiSe₄ tetrahedron, angles 106 to 115°]", "Se1": "1 Si at 2.31 Å, 1 Hg at 2.55 Å (Si–Se–Hg 105°) and 2 Ba at 3.32 Å", "Se2": "1 Si at 2.25 Å, 1 Hg at 2.84 Å (Si–Se–Hg 113°) and 2 Ba at 3.33 Å", "Se3": "1 Si at 2.29 Å, 1 Hg at 2.73 Å (Si–Se–Hg 80°) and 2 Ba at 3.38 and 3.40 Å"}, "shortest_distances_of_other_pairs_Å": {"Hg–Si": 3.26}, "lowest_mixture_of_other_formulas": [{"formula": "Ba2SiSe4", "space_group": "P2_1/m", "share_of_atoms": 0.5, "formation_energy_eV_per_atom": -1.718, "structure_is_from": "the Materials Project"}, {"formula": "Hg2SiSe4", "space_group": "I-4", "share_of_atoms": 0.5, "formation_energy_eV_per_atom": -0.37, "structure_is_by_analogy": true}], "energy_above_that_mixture_meV_per_atom": -3}, "structure": {"cell": {"a": 11.198, "b": 10.959, "c": 6.669}, "sites": [["Ba", "4a", 0, 0, 0], ["Hg", "4b", 0.25, 0.171, 0.4292], ["Si", "4b", 0.25, 0.2842, 0.9775], ["Se", "4b", 0.25, 0.1045, 0.796], ["Se", "4b", 0.25, 0.4355, 0.75], ["Se", "8c", 0.0857, 0.2764, 0.1812]], "relaxed_in": "r²SCAN+rVV10", "before_relaxation": {"source": "a guess, made by putting other elements into another crystal's structure, and relaxing or resizing it with learned potentials", "space_group": "Ama2", "cell": {"a": 11.361, "b": 11.038, "c": 6.688}, "sites": [["Ba", "4a", 0, 0, 0], ["Hg", "4b", 0.25, 0.172, 0.4292], ["Si", "4b", 0.25, 0.2826, 0.9765], ["Se", "4b", 0.25, 0.1038, 0.796], ["Se", "4b", 0.25, 0.4335, 0.7506], ["Se", "8c", 0.0877, 0.2745, 0.1798]]}}, "notes_on_the_results": {"notes": ["Through its 8 Se, Ba shares edges with 2 Ba, 2 Hg and 2 Si, and corners with 4 Ba, 4 Hg and 4 Si. Through its 4 Se, Hg shares edges with 2 Ba and 1 Si, and corners with 4 Ba and 2 Si. Through its 4 Se, Si shares edges with 2 Ba and 1 Hg, and corners with 4 Ba and 2 Hg.", "The formation energy is relative to bcc Ba, solid Hg, diamond Si and trigonal Se.", "The relaxed crystal is itself among the listed phases, one built by analogy with a form of BaHgGeSe₄.", "No moments survive from a start with parallel spins.", "The band gap is direct, at the zone-boundary point k = (0, 1, 0). Here k is in the reciprocal axes of the conventional cell."], "on_the_method": {"known_error": "On compounds with a large volume per atom in our tests, it missed measured formation enthalpies by 0.06 eV per atom and volumes by 1.7% on average. Its competing phases and elements may have used any of our builds. Put on one zero, their energies agreed within 0.13 meV per atom in nine of ten, but about one magnetic run in fifty ended in another state."}}, "run_times": {"relaxation_and_ground_state": ["The learned potential PET-MAD, first guess at the structure, which DFT may not use (14 atoms): 12 s on 4 vCPUs (AMD EPYC).", "r²SCAN+rVV10 single point, 3 runs (14 atoms): from 9 s (18 k-points) to 39 s (24 k-points, spin-polarised) on 4 vCPUs, summing to 66 s.", "r²SCAN+rVV10 relaxation (14 atoms, 24 k-points, 6 steps): 14 s on 16 vCPUs (Intel Xeon).", "r²SCAN+rVV10 single point with band energies (14 atoms, 24 k-points, bands at 54 k-points): 9 s on 16 vCPUs (AMD EPYC).", "r²SCAN+rVV10 single point with band energies (14 atoms, 24 k-points, bands at 19 k-points): 17 s on 4 vCPUs (AMD EPYC).", "r²SCAN+rVV10+SOC single point with band energies (14 atoms, 18 k-points, bands at 10 k-points): 65 s on 16 vCPUs (Intel Xeon).", "Together these used 30 vCPU-minutes."]}}